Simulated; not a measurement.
{"formula": "TiNb6V", "space_group": "Cmmm", "property": "optical response and colour of a metal", "method": {"name": "r²SCAN", "program": "dft", "known_error": "In our tests on 21 metals, its reflectance near 633 nm missed the measured one by 4 percentage points in the median, but by 19 to 28 in copper, TiN and AuAl₂, and in an earlier test by 38 in VN."}, "notes": ["The spectrum is that of independent particles, without local fields or spin–orbit coupling. The free electrons' damping isn't calculated, but taken as 0.1 eV. The transitions between bands are smeared by 0.1 eV, and their lifetimes, which would smooth peaks and dips, are left out.", "A reflectance is a flat surface's at normal incidence, and the colour is that of its mirror reflection in daylight. They and ε are means over polarisations. The film is free-standing and has that mean ε, and the sunlight is AM1.5G. The sphere is far smaller than the wavelength, and a value for a range is a mean over photon energy.", "These are the figures of the magnetic order that is given, and can change much with that order. The plasma energy and colour can be far off if the moments are false.", "The lowest plasmon is taken as the first energy at which ε₁ rises through zero with an ε₂ under 2, or under 5 if that zero is sharp. The strongest peak of energy loss can lie far higher. Over 8 eV ε₁ often grazes zero, so the plasmon can be many eV wide, and another zero could have counted. Its energy hasn't been tested against measurement.", "The remaining notes are on the crystal's structure and ground state.", "r²SCAN can give a metal moments that are too large, or that the real one lacks, and can choose the wrong order."], "structure": {"cell": {"a": 6.576, "b": 9.335, "c": 4.567}, "sites": [["Ti", "2a", 0, 0, 0], ["Nb", "4e", 0.25, 0.25, 0], ["Nb", "4h", 0.2589, 0, 0.5], ["Nb", "4j", 0, 0.2472, 0.5], ["V", "2b", 0.5, 0, 0]], "relaxed_in": "r²SCAN", "starting_structure": "a calculated one from the Alexandria database"}, "values": {"unscreened_plasma_energy_of_free_electrons_eV": 5.7, "least_unscreened_plasma_energy_over_polarisations_eV": 5.27, "polarisation_of_plasmon_and_onset": "along a", "lowest_plasmon_eV": 10.49, "interband_onset_eV": null, "reflectance_percent": {"450 nm": 53, "550 nm": 55, "633 nm": 58, "650 nm": 59}, "permittivity_at_633_nm": {"ε1": -4.6, "ε2": 19}, "interband_ε2": {"0.5 eV": 145, "0.75 eV": 70, "1 eV": 42, "1.25 eV": 27, "1.5 eV": 21, "2 eV": 18, "3 eV": 18, "5 eV": 15}, "plasmonic_quality_−ε1/ε2_at_633_nm": 0.24, "colour_CIELAB": {"L*": 79, "a*": 1, "b*": 2, "C*": 2}, "sunlight_absorbed_by_an_opaque_piece_percent": 32, "daylight_through_a_10_nm_film_percent": 22, "width_of_hyperbolic_range_eV": 0.0, "absorption_of_a_small_sphere_in_water_um2_per_um3": {"400 to 700 nm": 14, "700 to 1350 nm": 3.9}, "mean_interband_ε2_from_800_to_2500_nm": 53}, "ground_state": {"method": "r²SCAN", "program": "dft", "energy_above_hull_meV_per_atom": 43, "magnetic_order": "ferrimagnetic"}, "notes_on_the_results": {"notes": ["The free electrons' plasma energy is 5.70 eV (6.3 along a, 5.3 along b and 5.5 along c). The plasmon is given for light polarised along a, where the crystal conducts best. That polarisation's ε₁ first rises through zero at 3.49 eV, but with an ε₂ of 17 that is too damped to count as a plasmon. The lowest zero that is sharp, or has little loss, is the plasmon at 10.49 eV.", "Up to 8 eV, the mean ε₂ of the transitions between bands has a local peak of 21 at 4.4 eV. For light polarised along a, the ε₂ of the transitions between bands is already over 1 at 0.3 eV, the lowest energy that is looked at, so no onset is given. A clear window, in which it stays under 1 just above the plasmon, is looked for only where the plasmon lies under 5 eV.", "At 633 nm, depending on the polarisation, it reflects 58% along a, 59% along b and 57% along c, a contrast of 2 points.", "The absorption of a small sphere of it in water has no strong, clear peak between 0.5 and 5 eV, but rises to 29 μm² per μm³ by 5 eV. The sphere's plasmon needs ε₁ near −3.5 and a small ε₂.", "From 3.40 eV to 3.49 eV, ε₁ is negative for one polarisation and positive for another. But to count as hyperbolic it has to be larger in size than ε₂ in both, and no such range is 0.05 eV wide. Within that stretch it comes nearest at 3.44 eV, where ε is −0.22 + 17i along a, 0.18 + 16i along b and 0.01 + 17i along c."]}, "run_times": {"this_property": ["r²SCAN single point with independent-particle optics (8 atoms, 648 k-points, 324-point k-mesh for the optics, 137 bands, k·p interpolation between the k-points, spin-polarised): 41 s on 16 vCPUs (AMD EPYC)."]}}